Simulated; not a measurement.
{"molecule": "SeCl(SMe)", "what": "The cross section and rate for the ionisation of chloro(methanethiolato)selenium by electrons, with its polarisability, in the gas", "formula": "CH3ClSSe", "ligands": {"SMe": "methanethiolato"}, "about": "Each species is calculated as one molecule in vacuum, in its lowest form found. Molecules are chosen to fill series, and some have never been made.", "series": ["The ions of MCl(SMe), in the gas", "The ions of Se(SMe)X, in the gas", "The ions of SeClX, in the gas", "The ions of SeCl₂₋ₙ(SMe)ₙ, in the gas"], "method": {"structure": "The lowest form found of the neutral, a singlet, from starts that the learned potential OrbMol-v2 proposed. It was relaxed in ωB97X-D3(BJ), in PySCF.", "cross_section": "The binary-encounter-Bethe (BEB) model of Kim and Rudd (Phys. Rev. A 50, 3954), a formula with no fitted constant, on the binding and kinetic energies of Hartree–Fock orbitals from PySCF 2.15.1. Those are in def2-TZVP. The level with the largest share (94%) of the orbital that ωB97X-D3(BJ)'s ion lacks is moved to ωB97M-V's vertical ionisation energy, as is any that lies above that, and the others keep Hartree–Fock's energies, which are often too deep. The rates depend strongly on those levels, so they're rougher than the peak. It's the total over all the ions that a collision gives, but leaves out excitation followed by autoionisation. Orbitals of like energies are listed together. Atoms beyond Ne have that basis uncontracted, and SBKJC core potentials, after Huo and Kim (Chem. Phys. Lett. 319, 576). Ionisation from those cores is left out.", "on_G₀W₀'s_levels": "The same sum, on ωB97X-D3(BJ)'s orbitals in that basis, with their binding energies from PySCF's G₀W₀ (density-fitted, by analytic continuation), and with no level moved. Each estimates a band of the photoelectron spectrum, without spin–orbit coupling, though beyond about 20 eV a real band often breaks up into satellites. Levels that DFT puts deeper than 40 eV only keep DFT's energies, and are marked so. A level's make-up is Löwdin's, in the free atoms' orbitals.", "dipole_and_polarisability": "ωB97M-V without its VV10 term, in PySCF, with all electrons in x2c-TZVPPall and diffuse functions. The polarisability is the electronic part alone, from the dipole in small static fields."}, "checks_against_measurements": ["On 13 measured peak cross sections of main-group molecules (etchants, CO2 and halides of Si, Ga, Ge and Sn), BEB on Hartree–Fock's levels is off by a mean of 1.54 Å² (20.6%), and it misses the limits that were set beforehand (20% in values, 50% in their differences, and 85% of those with the right sign). Its mean signed error is -9.8%, and its largest is 3.71 Å². Its differences between related molecules are 38% off, and 10 of the 11 that are clearly not zero have the right sign. On those 13, BEB on G₀W₀'s levels is off by 22.7%, and misses the limits too. On 7 more (alcohols, oxides of nitrogen and C2H2), which are too few to judge, the two are off by 12.5% and 20.6%, or 16.1% and 19.5% with a rough value for SiMe4.", "The rates, and the cross sections away from the peak, aren't checked.", "On 240 measured photoelectron bands up to 20 eV, of 50 small closed-shell molecules with no metal (matched in order), G₀W₀ is off by a mean of 0.24 eV (1.6%) and at most 1.0 eV, which passes the limit of 3% that was set beforehand. On 58 measured first bands of closed shells, many with heavy atoms, G₀W₀ is off by a mean of 0.15 eV (1.3%) and at most 0.5 eV, which passes the limit of 3% that was set beforehand. Radicals' aren't checked.", "On 16 measured polarisabilities (of hydrides, halides, three metallocenes and OsO4), ωB97M-V is off by a mean of 0.31 Å³ (3.6%), which passes the limit of 6% that was set beforehand, as do its trends. It had no case like this one, so this counts as unchecked."], "vertical_ionisation_energy_eV": {"ωB97M-V": 9.03, "PBE0-D3(BJ)": 8.9, "r²SCAN-D4": 8.8, "B2GP-PLYP-D3(BJ)": 8.97, "CCSD(T)": 9.06}, "Hartree–Fock_orbitals_[binding_eV,kinetic_eV,electrons]": [[9.5, 20.4, 2, "moved to the ionisation energy"], [10.4, 21.6, 2], [11.7, 22.4, 2], [13.0, 22.9, 2], [13.6, 20.8, 2], [14.1, 20.4, 2], [15.1, 22.8, 2], [16.6, 24.4, 4], [22.0, 18.9, 2], [25.6, 22.9, 2], [28.9, 20.0, 2], [30.6, 12.5, 2], [306.7, 435.9, 2]], "BEB_cross_section_Å²": {"10 eV": 0.212, "12 eV": 0.937, "15 eV": 2.59, "20 eV": 5.81, "30 eV": 10.0, "50 eV": 13.1, "70 eV": 13.5, "100 eV": 12.8, "200 eV": 9.68, "500 eV": 5.48, "1000 eV": 3.27}, "its_peak": {"eV": 66, "Å²": 13.5}, "BEB_rate_coefficient_for_Maxwellian_electrons_m³_per_s": {"kT = 2 eV": {"value": 4.9e-16, "with_the_methods'_highest_and_lowest_ionisation_energies": [4.8e-16, 5.4e-16]}, "kT = 3 eV": {"value": 3.6e-15, "with_the_methods'_highest_and_lowest_ionisation_energies": [3.6e-15, 3.8e-15]}, "kT = 5 eV": {"value": 2.1e-14, "with_the_methods'_highest_and_lowest_ionisation_energies": [2.1e-14, 2.2e-14]}, "kT = 10 eV": {"value": 1e-13, "with_the_methods'_highest_and_lowest_ionisation_energies": [1e-13, 1e-13]}}, "on_G₀W₀'s_levels": {"G₀W₀_levels_[binding_eV,kinetic_eV,electrons,make-up]": [[9.1, 21.1, 2, "67% Se 4p, 20% Cl 3p"], [9.9, 22.1, 2, "75% S 3p"], [11.1, 23.1, 2, "56% Cl 3p, 21% S 3p"], [12.2, 22.5, 2, "67% Cl 3p"], [12.7, 21.1, 2, "41% Cl 3p, 23% Se 4p"], [13.3, 20.9, 2, "34% Cl 3p, 31% Se 4p"], [14.2, 23.3, 2, "25% C 2p, 24% S 3p"], [15.5, 24.1, 4, "50% C 2p, 27% H 1s"], [19.6, 20.4, 2, "30% S 3s, 23% Se 4s"], [22.5, 23.7, 2, "29% Se 4s, 22% C 2s"], [24.8, 19.3, 2, "31% Cl 3s, 27% S 3s"], [26.0, 12.2, 2, "41% Cl 3s, 29% Se 4s"], [280.6, 435.5, 2, "99% C 1s", "DFT's"]], "BEB_cross_section_Å²": {"10 eV": 0.213, "12 eV": 1.09, "15 eV": 3.13, "20 eV": 6.73, "30 eV": 11.4, "50 eV": 14.6, "70 eV": 14.9, "100 eV": 14.0, "200 eV": 10.5, "500 eV": 5.92, "1000 eV": 3.52}, "its_peak": {"eV": 64, "Å²": 15.0}, "BEB_rate_coefficient_for_Maxwellian_electrons_m³_per_s": {"kT = 2 eV": 5.7e-16, "kT = 3 eV": 4.2e-15, "kT = 5 eV": 2.5e-14, "kT = 10 eV": 1.2e-13}, "agreement": "Its first level, at 9.09 eV, is 1% above ωB97M-V's vertical ionisation energy. Its peak is 11% above that on Hartree–Fock's levels, and its rate at kT = 3 eV is 17% above theirs."}, "in_ωB97M-V": {"dipole_moment_D": 2.32, "mean_polarisability_Å³": 11.8}, "atoms_in_ωB97X-D3(BJ)_Å": "Se 0.000 0.000 0.000; Cl -1.897 -0.939 0.515; C 0.060 1.848 2.459; S 0.876 0.332 1.913; H 0.462 2.081 3.447; H -1.014 1.683 2.536; H 0.272 2.668 1.774", "run_times": ["ωB97X-D3(BJ) relaxations of a neutral species, with its vibrations, and its single points in four functionals and with spin–orbit coupling, and its ions at that structure, its Hartree–Fock orbitals and its dipole in small fields, in PySCF (7 atoms): 471 s on 4 vCPUs (AMD EPYC).", "ωB97X-D3(BJ) single points of a neutral and its cation, with the neutral's Hartree–Fock orbitals and G0W0 levels, in PySCF (7 atoms): 41 s on 4 vCPUs (Intel Xeon)."]}